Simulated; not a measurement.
{"material": "amorphous SiO₂/largely crystalline HfO₂ with an oxide layer of Po, at 10.9×10¹⁴ cations/cm²", "family": "thinner and thicker dipole layers between amorphous silica and largely crystalline hafnia", "design": {"dopant": "Po", "codopant": null, "share": 50, "cations": 12}, "added_cations_1e14_per_cm2": {"Po": 10.88}, "method": "Learned potentials made this structure. NEP89 quenched the two films, and PET-MAD relaxed them, and then, with every mass set to 25 u, melted the middle of the stack at 5000 K, held it at 3200 K for 4.5 ps, cooled it to 1400 K in 9 ps and then to 100 K, and relaxed it. r²SCAN at 500 eV (PAW, Γ point, dipole correction) then relaxed it for up to 12 steps, towards 0.12 eV/Å. Atoms tagged 0 stayed where the potentials put them, and those tagged 2 moved as one body. The undoped stacks' and crystalline oxides' values were calculated beforehand in the DFT code, with the same PAW files. A threshold shift is the vacuum step of a blank, which is the same stack with a layer of HfO₂, less this stack's. The blank's layer has as many cations as this one. What HSE06 adds to the blank is taken from a blank with eight. No cell was tested for whether bonds still join the silica to the hafnia.", "check_against_measurements": "At this dose the method failed its check. With La, Al and Y, mean shifts from the blank were 0.37 V off, where predicting no shift gives 0.29, though the three came out in the measured order. From the stack with no layer, which wasn't the check's zero, they were 0.20 V off. The measured values were interpolated or scaled from other doses, and the other elements and quantities are unchecked at this one. No measured shift was compared for Po.", "limits": "There is no silicon channel, gate metal or fixed charge, and the layer was put at the interface by hand. The potentials have no explicit long-range electrostatics. PET-MAD's energies favour large dipoles more than r²SCAN's do, so it probably exaggerates differences between layers. The slab's free faces can set its gap. The melt's height is fixed by an assumed volume for each oxide, which the added thickness mostly repeats.", "note": "This is one small glass. Its step scatters from glass to glass by 0.6 to 1.2 V, depending on the layer, so only the mean of many is a prediction. A state's shares are as the DFT code divides it among the atoms, and another division would give other shares.", "zero_of_the_shifts": "The blank only adds HfO₂ to HfO₂, which should shift nothing, yet its vacuum step lies 0.41 ± 0.05 V from that of the stack with no layer, for an unknown cause. So the zero of these shifts is unsure by about that much, and those from the blank were mostly more negative than the measured ones.", "threshold_shift_of_all_cells_V": {"mean": -0.994, "standard_error": 0.062, "cells": 125, "mean_from_the_stack_with_no_layer": -0.578}, "r2SCAN": {"vacuum_step_hafnia_less_silica_eV": -1.621, "slab_gap_eV": 3.168, "highest_filled_state_shares": {"O": 0.86, "Si": 0.01, "Hf": 0.01, "Po": 0.12}, "lowest_empty_state_shares": {"O": 0.48, "Si": 0.01, "Hf": 0.02, "Po": 0.48}, "threshold_shift_V": -0.323, "largest_force_left_eV_per_angstrom": 0.481, "dopants": {"Po": {"effective_coordination_number": 3.84, "oxygen_bond_angstrom": 2.107, "share_of_its_oxygens_on_Si": 0.29, "share_of_its_oxygens_on_Hf": 0.34}}, "Si_O_Si_bridges": 41, "oxygens_on_one_Si": 14, "O_O_bonds": 0}, "structure_from_the_learned_potentials": {"cell_angstrom": [10.5, 10.5, 31.0], "elements": "O O O O O Si Si O O O O O O O Si O O Si O O O Si Si Si Si O O Si O O O Si O Si O O O O O O O Si O O O Si O Si O O Si Si O O Si O Si O O Si Si O O O Si O Si O O Si O Si Hf Hf Hf Hf Hf O O O O Hf O O Hf O Hf Hf Hf O O O O Hf O Hf O O O O O O O O O O O O O O O Hf Hf O Hf O Hf O O O Hf O Hf O O O O Hf O Hf O Hf Hf Hf O O O O O O O O O Hf O Po O O O O Po O O Po Po O O Po O O O Po Po O O Po O O O O O O Po O Po Po O O O Po", "tags": "111011110011111000011110100010110000011011011000010000010010110001100001212121212122212122111222111222212211211212212212111122111111212212212211111111111111111111111111111111111111", "positions_angstrom": [[3.601, 1.467, 12.002], [2.143, 7.687, 10.451], [1.788, 4.368, 10.06], [6.349, 4.383, 5.714], [6.835, 9.08, 9.122], [5.506, 5.447, 13.427], [9.095, 8.286, 18.351], [5.554, 5.607, 11.791], [3.03, 7.819, 6.066], [0.044, 4.913, 8.445], [10.069, 0.219, 9.978], [5.623, 0.098, 11.076], [8.083, 9.6, 11.413], [1.146, 4.908, 20.092], [2.811, 1.248, 10.611], [4.617, 9.996, 6.235], [5.6, 1.878, 5.72], [1.66, 4.864, 8.501], [2.139, 3.711, 7.469], [7.005, 5.18, 14.022], [8.052, 6.583, 11.713], [5.034, 0.854, 12.417], [2.457, 8.883, 9.378], [7.954, 4.515, 5.978], [6.562, 6.604, 11.036], [3.749, 8.804, 8.415], [10.024, 2.492, 7.4], [2.183, 3.877, 5.848], [6.028, 2.819, 10.113], [4.959, 3.397, 7.794], [10.04, 0.379, 12.603], [6.997, 2.627, 11.384], [3.728, 3.622, 5.418], [8.817, 10.15, 6.114], [9.662, 0.844, 5.383], [1.021, 2.878, 5.252], [1.15, 9.013, 8.413], [3.714, 1.365, 20.338], [6.537, 6.516, 9.399], [2.187, 6.271, 7.906], [9.743, 3.213, 9.881], [0.649, 3.359, 10.739], [5.723, 0.973, 8.193], [9.776, 8.187, 9.773], [2.606, 10.185, 10.32], [6.803, 7.678, 8.265], [1.872, 5.429, 5.439], [10.202, 9.527, 8.897], [5.679, 7.827, 7.096], [1.38, 1.925, 10.756], [5.149, 3.364, 6.166], [10.038, 2.383, 5.772], [9.385, 9.998, 7.616], [8.171, 4.303, 7.594], [5.798, 0.552, 6.611], [3.62, 1.933, 9.412], [9.48, 3.697, 8.342], [8.848, 3.365, 5.232], [6.119, 2.071, 12.665], [4.233, 8.568, 6.901], [6.639, 9.392, 10.708], [8.133, 1.574, 11.044], [7.244, 10.468, 6.231], [8.555, 5.945, 5.462], [9.135, 7.288, 6.181], [1.67, 8.353, 13.667], [5.105, 2.272, 8.927], [8.223, 7.359, 7.54], [0.26, 7.228, 6.359], [1.817, 6.752, 6.394], [8.934, 8.699, 5.38], [9.115, 0.351, 11.289], [0.887, 1.39, 25.332], [5.104, 4.921, 21.622], [3.482, 3.14, 24.247], [10.44, 8.409, 21.669], [8.73, 6.64, 24.223], [3.772, 3.203, 22.093], [2.365, 4.888, 23.951], [6.231, 6.6, 21.748], [7.61, 4.89, 23.939], [7.657, 6.582, 20.232], [4.852, 3.144, 25.72], [7.294, 10.134, 25.757], [6.146, 1.388, 25.343], [8.977, 10.144, 21.991], [3.482, 6.641, 24.244], [7.742, 10.122, 20.348], [8.728, 10.139, 24.222], [2.039, 3.137, 25.768], [6.253, 3.184, 21.522], [1.308, 8.414, 20.129], [6.558, 8.466, 20.028], [6.147, 4.889, 25.34], [10.097, 3.139, 25.698], [0.891, 4.887, 25.333], [1.005, 10.215, 21.837], [0.206, 6.054, 11.97], [2.39, 6.26, 18.31], [4.892, 1.396, 23.761], [4.892, 8.39, 23.76], [7.296, 6.64, 25.754], [2.037, 6.64, 25.76], [1.052, 3.15, 21.891], [7.611, 8.389, 23.936], [10.139, 1.393, 23.742], [6.278, 10.127, 21.896], [9.046, 3.118, 22.127], [10.14, 8.394, 23.744], [5.088, 0.992, 16.817], [4.069, 8.865, 15.817], [6.148, 8.387, 25.338], [5.137, 8.41, 21.623], [7.295, 3.141, 25.756], [0.891, 8.391, 25.331], [3.716, 6.683, 22.108], [3.48, 10.143, 24.243], [4.851, 10.143, 25.715], [5.98, 8.094, 11.409], [2.036, 10.14, 25.764], [2.505, 3.104, 20.408], [8.928, 6.622, 22.029], [5.168, 1.34, 21.653], [0.964, 6.634, 21.943], [10.098, 6.641, 25.698], [4.851, 6.641, 25.72], [3.735, 10.079, 22.1], [2.477, 10.172, 20.357], [4.964, 7.009, 17.818], [2.372, 6.706, 20.497], [3.669, 5.008, 20.206], [10.25, 4.836, 21.635], [8.728, 3.14, 24.224], [10.389, 1.494, 21.632], [2.364, 1.392, 23.948], [10.139, 4.888, 23.746], [3.8, 4.697, 16.318], [2.366, 8.393, 23.95], [4.89, 4.894, 23.76], [9.169, 8.253, 20.078], [10.095, 10.145, 25.697], [7.61, 1.389, 23.945], [0.997, 5.817, 15.856], [4.198, 5.251, 18.157], [7.418, 10.474, 14.366], [3.228, 1.623, 17.009], [9.584, 1.134, 15.7], [2.827, 10.418, 18.186], [0.23, 3.528, 12.311], [3.461, 3.202, 18.491], [0.444, 5.635, 17.75], [4.86, 6.771, 14.142], [7.726, 4.036, 11.576], [2.735, 4.957, 14.623], [5.841, 8.786, 14.453], [8.113, 7.002, 18.266], [1.236, 1.455, 19.971], [7.454, 3.105, 19.715], [10.466, 7.928, 17.576], [8.865, 2.812, 13.965], [8.168, 2.317, 17.556], [8.815, 5.048, 12.929], [1.878, 8.822, 15.552], [4.481, 4.221, 13.709], [6.461, 1.159, 19.944], [0.405, 7.947, 11.587], [4.737, 10.403, 13.678], [3.794, 8.42, 20.104], [1.984, 3.11, 14.793], [1.746, 0.32, 15.396], [8.84, 4.857, 20.1], [9.066, 1.512, 19.99], [5.03, 9.036, 17.751], [8.547, 9.826, 18.325], [7.574, 1.712, 15.281], [10.036, 1.527, 17.834], [6.554, 8.898, 16.4], [0.46, 3.31, 17.643], [6.136, 5.075, 19.592], [0.31, 1.886, 13.897]]}, "structure_after_r2SCAN": {"cell_angstrom": [10.5, 10.5, 31.0], "elements": "O O O O O Si Si O O O O O O O Si O O Si O O O Si Si Si Si O O Si O O O Si O Si O O O O O O O Si O O O Si O Si O O Si Si O O Si O Si O O Si Si O O O Si O Si O O Si O Si Hf Hf Hf Hf Hf O O O O Hf O O Hf O Hf Hf Hf O O O O Hf O Hf O O O O O O O O O O O O O O O Hf Hf O Hf O Hf O O O Hf O Hf O O O O Hf O Hf O Hf Hf Hf O O O O O O O O O Hf O Po O O O O Po O O Po Po O O Po O O O Po Po O O Po O O O O O O Po O Po Po O O O Po", "tags": "111011110011111000011110100010110000011011011000010000010010110001100001212121212122212122111222111222212211211212212212111122111111212212212211111111111111111111111111111111111111", "positions_angstrom": [[3.536, 1.542, 11.924], [2.156, 7.679, 10.466], [1.764, 4.379, 10.072], [6.349, 4.383, 5.714], [6.805, 9.092, 9.097], [5.272, 5.467, 13.335], [8.911, 8.556, 18.084], [5.404, 5.604, 11.694], [3.03, 7.819, 6.066], [0.044, 4.913, 8.445], [9.996, 0.223, 9.964], [5.554, 0.141, 11.029], [7.972, 9.597, 11.399], [1.108, 5.12, 19.88], [2.734, 1.268, 10.554], [4.617, 9.996, 6.235], [5.6, 1.878, 5.72], [1.66, 4.864, 8.501], [2.139, 3.711, 7.469], [6.738, 5.048, 13.96], [7.849, 6.656, 11.821], [4.943, 0.897, 12.358], [2.455, 8.869, 9.384], [7.954, 4.515, 5.978], [6.425, 6.634, 11.016], [3.749, 8.804, 8.415], [10.024, 2.492, 7.4], [2.183, 3.877, 5.848], [5.94, 2.797, 10.11], [4.959, 3.397, 7.794], [9.959, 0.319, 12.565], [6.928, 2.65, 11.364], [3.728, 3.622, 5.418], [8.817, 10.15, 6.114], [9.662, 0.844, 5.383], [1.021, 2.878, 5.252], [1.15, 9.013, 8.413], [3.633, 1.605, 20.062], [6.519, 6.523, 9.39], [2.187, 6.271, 7.906], [9.694, 3.226, 9.884], [0.596, 3.39, 10.742], [5.723, 0.973, 8.193], [9.774, 8.202, 9.793], [2.542, 10.192, 10.317], [6.803, 7.678, 8.265], [1.872, 5.429, 5.439], [10.202, 9.527, 8.897], [5.679, 7.827, 7.096], [1.303, 1.936, 10.742], [5.149, 3.364, 6.166], [10.038, 2.383, 5.772], [9.385, 9.998, 7.616], [8.171, 4.303, 7.594], [5.798, 0.552, 6.611], [3.545, 1.906, 9.333], [9.48, 3.697, 8.342], [8.848, 3.365, 5.232], [6.026, 2.117, 12.648], [4.233, 8.568, 6.901], [6.54, 9.41, 10.666], [8.082, 1.594, 11.083], [7.244, 10.468, 6.231], [8.555, 5.945, 5.462], [9.135, 7.288, 6.181], [1.505, 8.163, 13.797], [5.048, 2.252, 8.903], [8.223, 7.359, 7.54], [0.26, 7.228, 6.359], [1.817, 6.752, 6.394], [8.934, 8.699, 5.38], [9.024, 0.326, 11.257], [0.689, 1.633, 25.096], [4.968, 5.191, 21.402], [3.284, 3.383, 24.011], [10.282, 8.642, 21.435], [8.532, 6.883, 23.988], [3.57, 3.47, 21.842], [2.167, 5.131, 23.716], [6.088, 6.914, 21.569], [7.412, 5.134, 23.704], [7.546, 6.816, 20.045], [4.654, 3.387, 25.485], [7.097, 10.377, 25.521], [5.949, 1.631, 25.108], [8.827, 10.35, 21.801], [3.285, 6.884, 24.009], [7.604, 10.382, 20.145], [8.53, 10.382, 23.987], [1.841, 3.38, 25.532], [6.082, 3.399, 21.528], [1.17, 8.644, 19.894], [6.372, 8.729, 19.724], [5.949, 5.132, 25.105], [9.899, 3.382, 25.463], [0.693, 5.13, 25.098], [0.88, 10.419, 21.618], [0.06, 6.11, 11.984], [2.118, 6.466, 18.006], [4.694, 1.639, 23.526], [4.694, 8.633, 23.524], [7.098, 6.883, 25.519], [1.84, 6.883, 25.525], [0.846, 3.369, 21.646], [7.413, 8.632, 23.7], [9.941, 1.636, 23.506], [6.136, 10.328, 21.684], [8.792, 3.367, 21.753], [9.942, 8.637, 23.508], [4.966, 1.271, 16.563], [3.945, 8.906, 15.72], [5.95, 8.63, 25.103], [4.983, 8.647, 21.41], [7.097, 3.384, 25.521], [0.693, 8.634, 25.096], [3.548, 6.904, 21.856], [3.282, 10.386, 24.008], [4.653, 10.386, 25.48], [5.815, 8.129, 11.334], [1.838, 10.383, 25.529], [2.369, 3.334, 20.178], [8.794, 6.907, 21.808], [5.018, 1.561, 21.443], [0.84, 6.874, 21.686], [9.9, 6.884, 25.462], [4.653, 6.884, 25.484], [3.58, 10.318, 21.847], [2.361, 10.396, 20.099], [4.914, 7.01, 17.778], [2.253, 6.941, 20.225], [3.619, 5.251, 19.893], [10.199, 5.134, 21.397], [8.53, 3.384, 23.988], [10.303, 1.637, 21.408], [2.166, 1.635, 23.713], [9.941, 5.131, 23.51], [3.345, 5.053, 15.92], [2.168, 8.636, 23.715], [4.692, 5.137, 23.525], [9.032, 8.571, 19.824], [9.897, 10.388, 25.462], [7.413, 1.632, 23.71], [0.598, 5.741, 15.605], [3.759, 5.388, 17.748], [7.232, 10.582, 14.349], [3.072, 1.687, 16.772], [9.374, 1.225, 15.617], [2.712, 10.548, 17.996], [0.178, 3.587, 12.308], [3.194, 3.398, 18.18], [0.127, 5.705, 17.511], [4.748, 6.866, 13.981], [7.646, 4.076, 11.494], [2.302, 4.972, 14.224], [5.696, 8.825, 14.343], [7.958, 7.238, 18.078], [1.149, 1.665, 19.768], [7.502, 3.391, 19.946], [10.23, 8.227, 17.239], [8.684, 2.861, 13.866], [7.964, 2.496, 17.436], [8.602, 5.079, 12.933], [1.735, 8.845, 15.608], [4.142, 4.312, 13.527], [6.395, 1.482, 19.846], [0.398, 7.976, 11.592], [4.586, 10.425, 13.58], [3.67, 8.622, 19.846], [1.784, 3.108, 14.681], [1.543, 0.316, 15.258], [8.915, 5.237, 19.83], [9.018, 1.535, 19.817], [5.01, 8.989, 17.655], [8.315, 10.087, 18.058], [7.333, 1.842, 15.19], [9.765, 1.683, 17.668], [6.476, 8.817, 16.27], [0.144, 3.571, 17.524], [6.286, 5.2, 19.721], [0.1, 1.855, 13.843]]}, "run_times": ["melt and quench of 2 cells with the learned potential PET-MAD, 64 runs (180 atoms): 2,282 to 5,614 s each on 4 vCPUs (AMD EPYC, Intel Xeon).", "r²SCAN relaxation, 125 runs (180 atoms): 620 to 2,383 s each on 16 vCPUs (AMD EPYC, Intel Xeon).", "HSE06 single point, 4 runs (180 atoms): 995 to 1,113 s each on 16 vCPUs (AMD EPYC)."]}